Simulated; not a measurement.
{"formula": "Ca2Pd3PtSb4", "space_group": "P-4m2", "property": "relaxed structure and formation energy", "method": {"name": "r²SCAN", "program": "our DFT code", "known_error": "On compounds other than oxides and halides in our tests, it missed measured formation enthalpies by 0.06 eV per atom and volumes by 1.6% on average. Its competing phases and elements may have used any of our builds. Put on one zero, their energies agreed within 0.13 meV per atom in nine of ten, but about one magnetic run in fifty ended in another state."}, "notes": ["A learned potential took the relaxation's first steps, and DFT finished it. No distortion of lower symmetry was looked for, except any that an order of spins or orbitals brings, so the crystal may be unstable against one.", "The values with spin–orbit coupling rest on a further run, with no atom moved. All the others leave it out. In our tests on six compounds, our DFT code and VASP differed by 0.01 eV per atom on average in the coupling's effect on the formation energy.", "The hull is built from a list of measured and predicted phases of these elements, in the same method. Most of those were relaxed by a learned potential and then loosely by DFT, which in a few left the potential's cell as it was.", "In our tests the cohesive energies of 22 transition metals missed by 0.4 eV per atom on average, and a compound carries its elements' errors in proportion.", "The states at the Fermi level are averaged over about 0.1 eV.", "A label such as Pd1 counts that element's sites, in the structure's order.", "Our list of phases has no other structure of this formula, so none was compared."], "structure": {"cell": {"a": 4.574, "c": 10.819}, "sites": [["Ca", "2g", 0, 0.5, 0.2326], ["Pd", "1a", 0, 0, 0], ["Pd", "2g", 0, 0.5, 0.6325], ["Pt", "1b", 0.5, 0.5, 0], ["Sb", "1c", 0.5, 0.5, 0.5], ["Sb", "1d", 0, 0, 0.5], ["Sb", "2g", 0, 0.5, 0.8711]], "relaxed_in": "r²SCAN", "before_relaxation": {"source": "a calculated one from the Alexandria database", "space_group": "P-4m2", "cell": {"a": 4.644, "c": 10.743}, "sites": [["Ca", "2g", 0, 0.5, 0.2328], ["Pd", "1a", 0, 0, 0], ["Pd", "2g", 0, 0.5, 0.6317], ["Pt", "1b", 0.5, 0.5, 0], ["Sb", "1c", 0.5, 0.5, 0.5], ["Sb", "1d", 0, 0, 0.5], ["Sb", "2g", 0, 0.5, 0.8728]]}}, "values": {"formation_energy_eV_per_atom": -0.749, "energy_above_hull_meV_per_atom": 68, "cohesive_energy_eV_per_atom": 3.98, "band_gap_eV": 0.0, "states_at_fermi_level_per_eV_per_atom": 0.4, "unenhanced_sommerfeld_coefficient_mJ_per_K2_per_mol_of_atoms": 0.95, "density_g_per_cm3": 7.94, "volume_Å3_per_atom": 22.63, "magnetic_order": "none", "formation_energy_with_spin_orbit_eV_per_atom": -0.736, "band_gap_with_spin_orbit_eV": 0.0, "states_at_fermi_level_with_spin_orbit_per_eV_per_atom": 0.41, "dimensions_of_bonding": 3, "is_polar": false, "nearest_neighbours_Å": {"Pd–Sb": 2.58, "Pt–Sb": 2.68, "Ca–Pd": 3.4}, "neighbours": {"Ca": "6 Pd (2 at 3.40 and 4 at 3.55 Å), 2 Pt at 3.40 Å and 8 Sb (4 at 3.42 and 4 at 3.69 Å) [1 more Sb at 3.91 Å]", "Pd1": "4 Sb at 2.68 Å, 4 Pt at 3.23 Å and 4 Ca at 3.40 Å", "Pd2": "5 Sb (1 at 2.58 and 4 at 2.70 Å) and 4 Ca at 3.55 Å", "Pt": "4 Sb at 2.68 Å, 4 Pd at 3.23 Å and 4 Ca at 3.40 Å", "Sb1 and Sb2": "4 Pd at 2.70 Å, 4 Sb at 3.23 Å and 4 Ca at 3.69 Å [distorted cuboctahedron]", "Sb3": "3 Pd (1 at 2.58 and 2 at 2.68 Å), 2 Pt at 2.68 Å and 4 Ca at 3.42 Å [1 more Ca at 3.91 Å]"}, "lowest_mixture_of_other_formulas": [{"formula": "CaPd3Sb2", "space_group": "C2/m", "share_of_atoms": 0.4, "formation_energy_eV_per_atom": -0.744, "structure_is_from": "Alexandria"}, {"formula": "CaPdSb", "space_group": "Pnma", "share_of_atoms": 0.3, "formation_energy_eV_per_atom": -1.014, "structure_is_from": "the Materials Project"}, {"formula": "PtSb2", "space_group": "Pa-3", "share_of_atoms": 0.2, "formation_energy_eV_per_atom": -0.53, "structure_is_from": "the Materials Project"}, {"formula": "CaPtSb", "space_group": "Pnma", "share_of_atoms": 0.1, "formation_energy_eV_per_atom": -1.086, "structure_is_from": "the Materials Project"}], "energy_above_that_mixture_meV_per_atom": 68}, "notes_on_the_results": {"notes": ["The formation energy is relative to fcc Ca, fcc Pd (ferromagnetic in r²SCAN, unlike the real metal; the moments lower that metal by about 10 meV per Pd atom), fcc Pt and rhombohedral Sb.", "No lower state came from starting with parallel spins."]}, "run_times": {"relaxation_and_ground_state": ["The learned potential PET-MAD, first guess at the structure, which DFT may not use (10 atoms): 17 s on 4 vCPUs (AMD EPYC).", "Our DFT code, r²SCAN single point, 5 runs (10 atoms): from 13 s (144 k-points, light settings) to 26 s (384 k-points) on 4 vCPUs (AMD EPYC), summing to 95 s.", "Our DFT code, r²SCAN relaxation (10 atoms, 192 k-points, 5 steps): 12 s on 16 vCPUs (AMD EPYC).", "Our DFT code, r²SCAN single point with band energies (10 atoms, 196 k-points, bands at 121 k-points): 20 s on 16 vCPUs (AMD EPYC).", "Our DFT code, r²SCAN single point with density of states (10 atoms, 147 k-points, 1,176-point k-mesh for the density of states): 13 s on 16 vCPUs (AMD EPYC).", "Our DFT code, r²SCAN+SOC single point with density of states (10 atoms, 147 k-points, 1,176-point k-mesh for the density of states): 56 s on 16 vCPUs (AMD EPYC).", "Together these used 34 vCPU-minutes."]}}